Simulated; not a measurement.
{"material": "amorphous SiO₂/largely crystalline HfO₂ with an oxide layer of 75% Al and 25% Sr", "family": "dipole layers between amorphous silica and largely crystalline hafnia", "design": {"dopant": "Al", "codopant": "Sr", "share": 25}, "added_cations_1e14_per_cm2": {"Al": 5.44, "Sr": 1.81}, "method": "Learned potentials made this structure. NEP89 quenched the two films, and PET-MAD relaxed them, and then, with every mass set to 25 u, melted the middle of the stack at 5000 K, held it at 3200 K for 4.5 ps, cooled it to 1400 K in 9 ps and then to 100 K, and relaxed it. r²SCAN at 500 eV (PAW, Γ point, dipole correction) then relaxed it for up to 12 steps, towards 0.12 eV/Å. Atoms tagged 0 stayed where the potentials put them, and those tagged 2 moved as one body. The undoped stacks' and crystalline oxides' values were calculated beforehand in the DFT code, with the same PAW files. A threshold shift is the vacuum step of a blank, which is the same stack with a layer of HfO₂, less this stack's.", "check_against_measurements": "This method missed its check: for six elements, differences between mean shifts were 0.32 V off, where 0.25 was allowed and predicting no change gives 0.44. That supports a large change's direction, and not its size. The other quantities are unchecked. Measured with Al alone, in other stacks: +40 mV for each 10¹⁴/cm² (Suarez-Segovia et al., IEEE Electron Device Letters), and +0.12 V for 0.56 nm of its oxide (Zheng et al., IEEE Transactions on Electron Devices, 2022). Measured with Sr alone, in other stacks: the most negative of five caps of unknown dose (Kirsch et al., Applied Physics Letters, 2008), whose shifts were 0.25 to 0.6 V in size (Sivasubramani et al., VLSI Symposium 2007).", "limits": "There is no silicon channel, gate metal or fixed charge, and the layer was put at the interface by hand. The potentials have no explicit long-range electrostatics. PET-MAD's energies favour large dipoles more than r²SCAN's do, so it probably exaggerates differences between layers. The slab's free faces can set its gap. The melt's height is fixed by an assumed volume for each oxide, which the added thickness mostly repeats.", "note": "This is one small glass. Its step scatters from glass to glass by 0.6 to 1.2 V, depending on the layer, so only the mean of many is a prediction. A state's shares are as the DFT code divides it among the atoms, and another division would give other shares.", "zero_of_the_shifts": "The blank only adds HfO₂ to HfO₂, which should shift nothing, yet its vacuum step lies 0.26 ± 0.05 V from that of the stack with no layer, for an unknown cause. So the zero of these shifts is unsure by about that much, and those from the blank were mostly more negative than the measured ones. This layer's mean shift is negative from the blank and positive from the stack with no layer, so the calculation doesn't show which way it moves a threshold.", "threshold_shift_of_all_cells_V": {"mean": -0.218, "standard_error": 0.081, "cells": 128, "mean_from_the_stack_with_no_layer": 0.046}, "r2SCAN": {"vacuum_step_hafnia_less_silica_eV": -0.811, "slab_gap_eV": 4.295, "highest_filled_state_shares": {"O": 0.95, "Si": 0.02, "Hf": 0.01, "Al": 0.02, "Sr": 0.0}, "lowest_empty_state_shares": {"O": 0.38, "Si": 0.0, "Hf": 0.62, "Al": 0.0, "Sr": 0.0}, "threshold_shift_V": -0.571, "largest_force_left_eV_per_angstrom": 0.109, "dopants": {"Al": {"effective_coordination_number": 4.08, "oxygen_bond_angstrom": 1.769, "share_of_its_oxygens_on_Si": 0.38, "share_of_its_oxygens_on_Hf": 0.62}, "Sr": {"effective_coordination_number": 5.42, "oxygen_bond_angstrom": 2.532, "share_of_its_oxygens_on_Si": 0.42, "share_of_its_oxygens_on_Hf": 0.58}}, "Si_O_Si_bridges": 44, "oxygens_on_one_Si": 8, "O_O_bonds": 0}, "structure_from_the_learned_potentials": {"cell_angstrom": [10.5, 10.5, 29.0], "elements": "O O O O O O O O Si O Si O O O Si O Si O O Si O Si O O Si Si Si O O O Si O O O Si O Si O O O Si O O O O O O O O Si Si Si Si O Si O O O O Si O O Si O Si O Si O O O Si Si Hf O O Hf Hf O O O O Hf O O O O O Hf O Hf O O O O Hf O O Hf O Hf O Hf O O O O O O Hf O O O O Hf Hf Hf O Hf O O Hf O O O Hf O Hf O O O Hf Hf O O Hf O Hf O O O Hf O Hf O O O Al Al Al Al Sr O O O Sr Al O Al O O O O O", "tags": "0010101011011011001010000001111001010101011010001010001011110011101010112121222212122121111211212112121222112222121121221121221221221121111212111111111111111111111", "positions_angstrom": [[5.346, 7.885, 5.727], [6.791, 5.822, 6.128], [7.596, 9.973, 10.769], [0.037, 2.566, 6.943], [7.171, 5.815, 11.984], [3.437, 4.273, 8.362], [9.594, 5.247, 13.199], [1.665, 0.792, 5.974], [3.101, 9.622, 10.602], [7.376, 1.985, 10.258], [1.586, 2.216, 6.737], [6.933, 4.936, 9.64], [0.059, 8.921, 10.434], [2.336, 8.826, 7.473], [8.078, 0.639, 9.694], [2.126, 4.043, 10.261], [7.77, 0.373, 6.575], [4.191, 5.452, 6.103], [4.592, 5.532, 10.846], [1.474, 7.513, 7.95], [5.711, 3.175, 11.992], [8.383, 5.905, 6.397], [7.542, 0.557, 8.171], [5.347, 9.317, 7.923], [9.937, 8.491, 6.187], [5.214, 8.133, 9.038], [2.143, 9.734, 6.112], [8.218, 3.422, 12.29], [6.06, 9.358, 13.105], [3.752, 8.491, 9.644], [0.305, 10.476, 10.676], [5.153, 6.782, 8.122], [8.458, 3.424, 8.262], [2.277, 6.324, 11.833], [2.932, 2.97, 9.177], [4.371, 10.303, 11.229], [5.375, 6.476, 6.525], [8.65, 9.617, 13.23], [8.534, 5.994, 8.022], [2.296, 8.666, 11.719], [9.028, 3.075, 6.764], [7.069, 1.117, 12.725], [9.358, 5.024, 10.498], [8.937, 9.77, 6.276], [0.054, 7.439, 12.333], [9.098, 7.178, 5.65], [3.725, 9.862, 5.671], [1.899, 6.135, 7.17], [9.711, 0.756, 9.741], [8.52, 4.809, 9.132], [7.344, 10.036, 12.397], [2.922, 4.879, 6.931], [5.168, 9.394, 6.294], [10.449, 7.977, 7.641], [9.904, 0.102, 13.645], [0.84, 8.941, 5.408], [6.186, 7.558, 10.219], [1.892, 0.168, 10.213], [0.102, 0.528, 12.212], [3.03, 5.019, 11.252], [6.382, 10.398, 5.862], [2.355, 1.893, 8.123], [1.002, 7.673, 11.054], [3.896, 2.3, 10.325], [7.112, 2.411, 11.772], [8.192, 1.866, 6.067], [4.163, 2.609, 11.937], [2.261, 3.598, 6.139], [1.464, 7.11, 9.545], [8.988, 4.465, 5.912], [8.64, 4.963, 11.996], [6.163, 5.949, 10.635], [3.951, 2.368, 23.167], [1.275, 4.825, 15.219], [2.662, 4.121, 23.537], [8.139, 6.103, 19.539], [1.285, 4.12, 22.067], [0.163, 9.37, 21.771], [7.943, 5.863, 21.577], [7.938, 9.365, 21.576], [9.592, 3.02, 18.525], [3.948, 9.368, 23.168], [6.666, 6.944, 15.262], [5.416, 5.869, 21.769], [5.102, 7.618, 23.588], [8.558, 8.47, 17.587], [2.689, 9.368, 21.585], [5.162, 8.291, 15.168], [1.766, 7.383, 14.447], [9.326, 2.294, 16.397], [7.658, 1.588, 17.377], [7.907, 7.616, 23.529], [6.663, 0.468, 19.631], [7.082, 4.141, 19.858], [1.285, 7.621, 22.069], [4.05, 1.519, 13.105], [2.657, 0.618, 23.539], [8.156, 6.808, 16.545], [9.497, 6.007, 18.005], [3.953, 5.868, 23.165], [0.679, 1.726, 16.981], [6.536, 4.119, 22.062], [1.566, 0.734, 19.87], [10.348, 7.62, 23.592], [5.104, 4.118, 23.59], [2.659, 7.621, 23.54], [5.412, 2.989, 17.916], [1.163, 4.183, 20.005], [9.196, 9.368, 23.16], [2.693, 5.872, 21.584], [0.166, 2.37, 21.771], [5.412, 9.37, 21.772], [9.516, 7.761, 19.899], [9.198, 2.369, 23.161], [0.308, 7.551, 18.339], [1.036, 2.441, 18.827], [5.099, 0.619, 23.592], [2.529, 9.565, 19.416], [7.906, 0.621, 23.525], [10.346, 0.619, 23.589], [5.499, 0.771, 17.548], [1.268, 9.237, 17.877], [7.909, 4.121, 23.538], [1.747, 7.542, 19.866], [6.529, 0.62, 22.06], [7.94, 2.377, 21.577], [8.162, 9.332, 19.47], [0.168, 5.871, 21.776], [10.35, 4.117, 23.591], [9.265, 0.486, 19.589], [1.283, 0.62, 22.067], [9.198, 5.867, 23.163], [3.659, 9.253, 13.928], [9.722, 6.856, 15.247], [6.532, 7.62, 22.059], [3.794, 7.766, 16.406], [2.74, 6.045, 15.734], [2.59, 3.544, 18.118], [1.792, 6.268, 17.633], [2.691, 2.366, 21.585], [2.572, 5.459, 19.328], [5.413, 2.37, 21.772], [8.066, 2.047, 19.385], [6.902, 7.642, 19.921], [6.95, 5.748, 17.851], [4.115, 10.216, 18.572], [4.577, 10.365, 12.936], [3.878, 3.179, 16.969], [10.134, 5.08, 14.831], [2.933, 7.629, 13.156], [5.698, 4.878, 14.065], [0.326, 9.537, 14.438], [4.112, 4.554, 15.912], [5.826, 9.874, 16.225], [2.242, 10.297, 15.876], [0.127, 7.815, 14.024], [4.458, 5.349, 19.149], [5.862, 4.538, 18.584], [8.969, 4.124, 15.745], [9.521, 1.314, 14.628], [4.182, 6.673, 13.973], [3.97, 1.512, 16.446], [3.384, 3.948, 12.457]]}, "structure_after_r2SCAN": {"cell_angstrom": [10.5, 10.5, 29.0], "elements": "O O O O O O O O Si O Si O O O Si O Si O O Si O Si O O Si Si Si O O O Si O O O Si O Si O O O Si O O O O O O O O Si Si Si Si O Si O O O O Si O O Si O Si O Si O O O Si Si Hf O O Hf Hf O O O O Hf O O O O O Hf O Hf O O O O Hf O O Hf O Hf O Hf O O O O O O Hf O O O O Hf Hf Hf O Hf O O Hf O O O Hf O Hf O O O Hf Hf O O Hf O Hf O O O Hf O Hf O O O Al Al Al Al Sr O O O Sr Al O Al O O O O O", "tags": "0010101011011011001010000001111001010101011010001010001011110011101010112121222212122121111211212112121222112222121121221121221221221121111212111111111111111111111", "positions_angstrom": [[5.346, 7.885, 5.727], [6.791, 5.822, 6.128], [7.732, 9.928, 10.675], [0.037, 2.566, 6.943], [7.24, 5.793, 11.946], [3.437, 4.273, 8.362], [9.721, 5.134, 13.09], [1.665, 0.792, 5.974], [3.172, 9.574, 10.578], [7.588, 1.972, 10.278], [1.586, 2.216, 6.737], [6.94, 4.938, 9.617], [0.12, 8.898, 10.451], [2.336, 8.826, 7.473], [8.2, 0.619, 9.641], [2.148, 4.012, 10.273], [7.77, 0.373, 6.575], [4.191, 5.452, 6.103], [4.653, 5.454, 10.847], [1.474, 7.513, 7.95], [5.722, 3.033, 11.885], [8.383, 5.905, 6.397], [7.542, 0.557, 8.171], [5.347, 9.317, 7.923], [9.937, 8.491, 6.187], [5.214, 8.133, 9.038], [2.143, 9.734, 6.112], [8.131, 3.4, 12.402], [6.226, 9.164, 12.95], [3.731, 8.417, 9.602], [0.401, 10.454, 10.599], [5.153, 6.782, 8.122], [8.458, 3.424, 8.262], [2.387, 6.281, 11.815], [2.932, 2.97, 9.177], [4.505, 10.194, 11.147], [5.375, 6.476, 6.525], [8.793, 9.58, 13.121], [8.534, 5.994, 8.022], [2.374, 8.634, 11.711], [9.028, 3.075, 6.764], [7.058, 0.987, 12.659], [9.373, 4.912, 10.485], [8.937, 9.77, 6.276], [0.151, 7.35, 12.317], [9.098, 7.178, 5.65], [3.725, 9.862, 5.671], [1.899, 6.135, 7.17], [9.831, 0.705, 9.612], [8.52, 4.809, 9.132], [7.475, 9.931, 12.295], [2.922, 4.879, 6.931], [5.168, 9.394, 6.294], [10.449, 7.977, 7.641], [10.046, 0.047, 13.536], [0.84, 8.941, 5.408], [6.186, 7.553, 10.223], [1.986, 0.113, 10.152], [0.208, 0.548, 12.114], [3.098, 4.95, 11.264], [6.382, 10.398, 5.862], [2.355, 1.893, 8.123], [1.074, 7.653, 11.045], [3.889, 2.224, 10.273], [7.15, 2.321, 11.762], [8.192, 1.866, 6.067], [4.174, 2.483, 11.885], [2.261, 3.598, 6.139], [1.468, 7.073, 9.535], [8.988, 4.465, 5.912], [8.668, 4.887, 11.977], [6.193, 5.943, 10.628], [4.231, 1.941, 22.941], [1.547, 4.614, 14.916], [2.942, 3.694, 23.311], [8.402, 5.698, 19.33], [1.566, 3.693, 21.841], [0.444, 8.943, 21.545], [8.223, 5.436, 21.35], [8.218, 8.938, 21.35], [9.848, 2.694, 18.394], [4.228, 8.941, 22.942], [6.908, 6.635, 15.082], [5.697, 5.442, 21.543], [5.382, 7.191, 23.362], [8.75, 7.983, 17.397], [2.97, 8.941, 21.358], [5.44, 8.031, 15.017], [1.991, 7.328, 14.419], [9.545, 2.191, 16.28], [7.904, 1.378, 17.162], [8.188, 7.19, 23.303], [6.919, 0.076, 19.376], [7.303, 3.716, 19.661], [1.565, 7.194, 21.843], [4.085, 1.357, 13.018], [2.937, 0.191, 23.313], [8.399, 6.297, 16.333], [9.778, 5.582, 17.849], [4.234, 5.441, 22.939], [0.876, 1.465, 16.768], [6.817, 3.693, 21.836], [1.83, 0.316, 19.636], [10.628, 7.194, 23.366], [5.384, 3.692, 23.364], [2.94, 7.194, 23.314], [5.611, 2.64, 17.697], [1.422, 3.781, 19.793], [9.476, 8.941, 22.934], [2.973, 5.445, 21.358], [0.446, 1.944, 21.545], [5.692, 8.944, 21.546], [9.775, 7.374, 19.688], [9.478, 1.942, 22.935], [0.544, 7.159, 18.109], [1.296, 2.055, 18.644], [5.38, 0.193, 23.366], [2.79, 9.154, 19.186], [8.186, 0.194, 23.299], [10.626, 0.192, 23.363], [5.734, 0.467, 17.343], [1.513, 8.849, 17.662], [8.189, 3.695, 23.312], [1.997, 7.125, 19.636], [6.809, 0.193, 21.834], [8.22, 1.95, 21.351], [8.402, 8.904, 19.229], [0.449, 5.444, 21.55], [10.631, 3.691, 23.365], [9.519, 0.069, 19.321], [1.563, 0.193, 21.841], [9.478, 5.44, 22.937], [3.895, 9.077, 13.841], [10.044, 6.676, 15.171], [6.812, 7.193, 21.833], [4.121, 7.457, 16.275], [2.995, 5.807, 15.551], [2.832, 3.15, 17.911], [2.052, 5.895, 17.408], [2.972, 1.939, 21.359], [2.817, 5.075, 19.114], [5.694, 1.944, 21.545], [8.336, 1.639, 19.194], [7.153, 7.227, 19.707], [7.196, 5.306, 17.661], [4.331, 9.884, 18.327], [4.764, 10.241, 12.861], [4.101, 2.847, 16.735], [10.406, 4.934, 14.647], [3.118, 7.528, 13.08], [5.872, 4.653, 13.923], [0.477, 9.477, 14.31], [4.316, 4.27, 15.735], [6.15, 9.606, 16.02], [2.431, 10.057, 15.729], [0.347, 7.733, 13.992], [4.698, 5.002, 18.934], [6.086, 4.147, 18.41], [9.192, 4.091, 15.643], [9.644, 1.27, 14.491], [4.366, 6.48, 13.801], [4.221, 1.188, 16.194], [3.433, 3.832, 12.428]]}, "run_times": ["melt and quench of 2 cells with the learned potential PET-MAD, 64 runs (163 atoms): 3,071 to 5,896 s each on 4 vCPUs (AMD EPYC, Intel Xeon).", "r²SCAN relaxation, 128 runs (163 atoms): 116 to 960 s each on 16 vCPUs (AMD EPYC, Intel Xeon).", "HSE06 single point, 4 runs (163 atoms): 497 to 855 s each on 16 vCPUs (AMD EPYC, Intel Xeon)."]}